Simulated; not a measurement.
{"formula": "K3Cu2MnBr9", "space_group": "P-3m1", "property": "relaxed structure and formation energy", "method": {"name": "r²SCAN+U+rVV10 (U = 1.7 eV on Mn)", "program": "dft", "known_error": "On oxides and halides with a U in our tests, it missed measured formation enthalpies by 0.03 eV per atom and volumes by 2% on average. Its competing phases and elements may have used any of our builds. Put on one zero, their energies agreed within 0.13 meV per atom in nine of ten, but about one magnetic run in fifty ended in another state."}, "notes": ["A learned potential took the relaxation's first steps, and DFT finished it. No distortion of lower symmetry was looked for, except any that an order of spins or orbitals brings, so the crystal may be unstable against one.", "The hull is built from a list of measured and predicted phases of these elements, in the same method. Most of those were relaxed by a learned potential and then loosely by DFT, which in a few left the potential's cell as it was.", "The energies of the metals with a U, and of O₂, F₂ and Cl₂, each have a shift that is fitted to measured formation enthalpies.", "The states at the Fermi level are averaged over about 0.1 eV.", "A label such as K1 counts that element's sites, in the structure's order.", "The formation energy is relative to bcc K, fcc Cu, Mn's fitted energy and solid Br₂.", "Our list of phases has no other structure of this formula, so none was compared.", "r²SCAN binds monovalent Cu in halides too weakly against divalent Cu and the metal, by 0.3 to 0.5 eV for each Cu atom in our tests against measurement. So it makes the real CuCl, CuBr and CuI unstable, and halides with less Cu too stable.", "r²SCAN+U+rVV10 can choose the wrong magnetic order, or give one to a crystal that really has none."], "caution": "Some of these results are doubtful; see the notes after them.", "structure": {"cell": {"a": 7.265, "c": 8.91}, "sites": [["K", "1a", 0, 0, 0], ["K", "2d", "1/3", "2/3", 0.3282], ["Cu", "2d", "1/3", "2/3", 0.84], ["Mn", "1b", 0, 0, 0.5], ["Br", "3e", 0.5, 0, 0], ["Br", "6i", 0.1686, 0.8314, 0.669]], "relaxed_in": "r²SCAN+U+rVV10 (U = 1.7 eV on Mn)", "before_relaxation": {"source": "a calculated one from the Alexandria database", "space_group": "P-3m1", "cell": {"a": 7.355, "c": 9.031}, "sites": [["K", "1a", 0, 0, 0], ["K", "2d", "1/3", "2/3", 0.3237], ["Cu", "2d", "1/3", "2/3", 0.8407], ["Mn", "1b", 0, 0, 0.5], ["Br", "3e", 0.5, 0, 0], ["Br", "6i", 0.1657, 0.8343, 0.6642]]}}, "values": {"formation_energy_eV_per_atom": -1.177, "energy_above_hull_meV_per_atom": 45, "band_gap_eV": 0.0, "states_at_fermi_level_per_eV_per_atom": 0.18, "unenhanced_sommerfeld_coefficient_mJ_per_K2_per_mol_of_atoms": 0.43, "density_g_per_cm3": 4.15, "volume_Å3_per_atom": 27.15, "magnetic_order": "antiferromagnetic", "kind_of_order_is_decided_in_this_method": true, "net_moment_μB_per_formula_unit": 0.0, "dimensions_of_bonding": 3, "is_polar": false, "nearest_neighbours_Å": {"Cu–Br": 2.54, "Mn–Br": 2.6, "K–Br": 3.6}, "neighbours": {"K1": "12 Br at 3.63 Å [KBr₁₂ cuboctahedron]", "K2": "12 Br (3 at 3.60, 6 at 3.63 and 3 at 3.68 Å) [KBr₁₂ cuboctahedron]", "Cu": "6 Br (3 at 2.54 and 3 at 2.57 Å) [CuBr₆ octahedron]", "Mn": "6 Br at 2.60 Å [MnBr₆ octahedron]", "Br1": "2 Cu at 2.54 Å (180° apart) and 4 K (2 at 3.60 and 2 at 3.63 Å)", "Br2": "1 Cu at 2.57 Å, 1 Mn at 2.60 Å (Cu–Br–Mn 179°) and 4 K (3 at 3.63 and 1 at 3.68 Å)"}, "lowest_mixture_of_other_formulas": [{"formula": "KCuBr3", "space_group": "P2_1/c", "share_of_atoms": 0.667, "formation_energy_eV_per_atom": -1.048, "structure_is_by_analogy": true}, {"formula": "KMnBr3", "space_group": "Pnma", "share_of_atoms": 0.333, "formation_energy_eV_per_atom": -1.572, "structure_is_from": "the Materials Project"}], "energy_above_that_mixture_meV_per_atom": 45}, "notes_on_the_results": {"notes": ["Through its 6 Br, Cu shares corners with 3 Cu (Cu–Br–Cu 180°) and 3 Mn. Through its 6 Br, Mn shares corners with 6 Cu. That count leaves out K.", "In its magnetic order, a distortion shifts atoms by up to 0.02 Å, which is averaged out in the structure that is given.", "Occupations of the d shells' natural orbitals, out of 1 for each spin, with U = 1.7 eV on Mn: Mn, majority 1.00 × 3, 0.95 × 2 and minority 0.13 × 2, 0.04 × 3.", "The electrons with a U may settle in several states, and this is the lowest that a search found in this cell.", "Its Fermi level lies about 0.8 eV below a gap of about 1.4 eV, with 8 holes between them for every 60 atoms.", "The crystal comes out as a metal with its U, which suits insulators: a U favours moments, and an order of charges or orbitals that would open a gap can be missed."]}, "run_times": {"relaxation_and_ground_state": ["The learned potential PET-OMat, first guess at the structure, which DFT may not use (15 atoms): 6 s on 4 vCPUs (AMD EPYC).", "r²SCAN+U+rVV10 single point (15 atoms, 36 k-points, spin-polarised): 2.0 min on 4 vCPUs (Intel Xeon).", "r²SCAN+U+rVV10 search for the lowest filling of the orbitals (15 atoms, 9 k-points, spin-polarised, light settings): 45 s on 4 vCPUs (Intel Xeon).", "r²SCAN+U+rVV10 search for the lowest filling of the orbitals (60 atoms, 4 k-points, spin-polarised, light settings): 71 s on 16 vCPUs (Intel Xeon).", "r²SCAN+U+rVV10 single point, 2 runs (15 atoms, 36 k-points, spin-polarised): 23 s (light settings) and 31 s on 4 vCPUs (Intel Xeon).", "r²SCAN+U+rVV10 single point, 21 runs (spin-polarised): from 8 s (15 atoms, 4×4×4 k-mesh, light settings) to 3.5 min (60 atoms, 96 k-points) on 16 vCPUs (Intel Xeon), summing to 14 min.", "r²SCAN+U+rVV10 relaxation, 2 runs (spin-polarised): 36 s (15 atoms, 5×5×5 k-mesh, 5 steps) and 84 s (60 atoms, 36 k-points, 4 steps) on 16 vCPUs (Intel Xeon).", "r²SCAN+U+rVV10 single point with band energies (60 atoms, 96 k-points, bands at 30 k-points, spin-polarised): 4.7 min on 16 vCPUs (Intel Xeon).", "Together these used 6.1 vCPU-hours."]}}